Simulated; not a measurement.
{"formula": "Mn2Co3Ge", "space_group": "P-3m1", "property": "magnetocrystalline anisotropy and orbital moments", "method": {"name": "r²SCAN with spin–orbit coupling, in the projected form, by second variation, summed by tetrahedra", "program": "dft", "known_error": "On 20 ferromagnetic metals in our tests, given their measured structures and orders, it had the measured easy direction for 16 and the anisotropy constant within a factor of two for 10, but another order can reverse its sign. r²SCAN has no unique form for spins that can tilt. On 60 random magnets with small cells, in the DFT code but with smearing, older PAW data and coarser k-meshes, the spin–orbit part in its multicollinear form, which we trust less, differed from the projected form's by a median of 21%, and had the other sign for 6. In the projected form, second variation came within 10% of self-consistent runs for 56 of the 58 of those that had both."}, "notes": ["The anisotropy is for 0 K, and includes the dipolar energy. We haven't tested the orbital moments against measurements.", "An element's sites are numbered as they come in the structure.", "The remaining notes are on the crystal's structure and ground state.", "r²SCAN puts the magnetic metals Cr, Fe and Co too low in energy beside many of their compounds, so one that has been made can seem unstable, most of all where that element is among its competing phases.", "r²SCAN can give a metal moments that are too large, or that the real one lacks, and can choose the wrong order.", "r²SCAN's large moments on Mn made several metals' volumes over 5% too large in our tests."], "values": {"anisotropy_constant_MJ_per_m3": -0.061, "anisotropy_energy_meV_per_magnetic_atom": -0.0053, "easy_plane_at_right_angles_to": "c", "direction_is_clear_of_the_k_point_error": true, "field_that_turns_it_out_of_the_plane_T": 0.1, "spin_magnetisation_T": 1.52, "orbital_moments_μB": {"spins along c": {"Mn1": 0.012, "Mn2": 0.017, "Mn3": 0.015, "Co1": 0.021, "Co2": 0.017, "Co3": 0.029}, "spins along a": {"Mn1": 0.015, "Mn2": 0.019, "Mn3": 0.014, "Co1": 0.021, "Co2": 0.017, "Co3": 0.029}}}, "structure": {"cell": {"a": 4.018, "c": 9.855}, "sites": [["Mn", "1a", 0, 0, 0], ["Mn", "1b", 0, 0, 0.5], ["Mn", "2d", "1/3", "2/3", 0.1659], ["Co", "2c", 0, 0, 0.2511], ["Co", "2d", "1/3", "2/3", 0.418], ["Co", "2d", "1/3", "2/3", 0.9163], ["Ge", "2d", "1/3", "2/3", 0.6671]], "relaxed_in": "r²SCAN", "starting_structure": "a guess, made by putting other elements into another crystal's structure, and relaxing or resizing it with learned potentials"}, "ground_state": {"method": "r²SCAN", "program": "dft", "energy_above_hull_meV_per_atom": 19, "magnetic_order": "ferromagnetic"}, "notes_on_the_results": {"notes": ["Spin–orbit coupling is added to the collinear state by second variation. In r²SCAN the spin moments within atomic spheres are Mn1 3.17, Mn2 3.07, Mn3 3.10, Co1 1.01, Co2 0.94, Co3 1.24, Ge −0.05 μB. The magnetic atoms are taken to be those of Mn1, Mn2, Mn3, Co1, Co2 and Co3.", "The spins lie in the plane at right angles to c. Along c they cost 0.0053 meV per magnetic atom more, so K = −0.061 MJ/m³, to within about 0.018 from the k-points and how they are summed.", "In meV per magnetic atom, the energy along a less that along c is made of +0.0050 from spin–orbit coupling in second variation with smearing, −0.0032 from removing the smearing and −0.0071 from the dipolar fields between the atoms (without a sample's shape). Half the change in each element's spin–orbit energy is Mn +0.0018, Co +0.0031, Ge +0.0003. That splits what two elements cause together equally between them, and would add up to the first part if second order were exact. The shares leave out what removing the smearing adds, so they are at best a rough guide to which element causes the anisotropy.", "Orbital moments are means over a site's atoms, projected on orthogonalised (Löwdin) atomic orbitals, in second variation, and positive where parallel to the atom's spin.", "As a magnet it has no easy axis, and so no magnetic hardness.", "The dipolar part is summed over the spin density of the run without spin–orbit coupling. It leaves out each atom's field on itself, taking an atom to be all the points that lie nearest to it.", "In its projected form, r²SCAN sees the spin density only along the direction that is being tested, so a tilt of the spins away from that direction has no exchange field.", "The finest k-mesh has 1,944 points. The directions' energies are summed on it by tetrahedra, which have no smearing but converge more slowly with the k-mesh. The density, the spin and orbital moments and the elements' shares have a Gaussian smearing of 0.1 eV. The PAW data and the cutoff, of 561 eV, are the defaults of the DFT code."]}, "run_times": {"this_property": ["r²SCAN single point (12 atoms, 243 k-points, spin-polarised): 37 s on 4 vCPUs (Intel Xeon).", "NumPy and SciPy, dipolar sum over the spin density: 10 s on 4 vCPUs (Intel Xeon).", "r²SCAN single point with force-theorem magnetic anisotropy, continued from the converged state (12 atoms, 243 k-points, 1,944-point k-mesh for the non-self-consistent bands, spin-polarised): 8.6 min on 4 vCPUs (Intel Xeon).", "Together these used 38 vCPU-minutes."]}}